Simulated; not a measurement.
{"formula": "TiNb2Sb", "space_group": "P4_2/mmc", "property": "relaxed structure and formation energy", "method": {"name": "r²SCAN", "program": "dft", "known_error": "On compounds other than oxides and halides in our tests, it missed measured formation enthalpies by 0.06 eV per atom and volumes by 1.6% on average. Its competing phases and elements may have used any of our builds. Put on one zero, their energies agreed within 0.13 meV per atom in nine of ten, but about one magnetic run in fifty ended in another state."}, "notes": ["A learned potential took the relaxation's first steps, and DFT finished it. No distortion of lower symmetry was looked for, except any that an order of spins or orbitals brings, so the crystal may be unstable against one.", "The values with spin–orbit coupling rest on a further run, with no atom moved. All the others leave it out.", "The hull is built from a list of measured and predicted phases of these elements, in the same method. Most of those were relaxed by a learned potential and then loosely by DFT, which in a few left the potential's cell as it was.", "In our tests the cohesive energies of 22 transition metals missed by 0.4 eV per atom on average, and a compound carries its elements' errors in proportion.", "The states at the Fermi level are averaged over about 0.1 eV.", "The formation energy is relative to ω-Ti (lower in r²SCAN than its usual form), bcc Nb and rhombohedral Sb."], "structure": {"cell": {"a": 5.252, "c": 5.266}, "sites": [["Ti", "2e", 0, 0, 0.25], ["Nb", "4k", 0.2454, 0.5, 0.5], ["Sb", "2c", 0, 0.5, 0]], "relaxed_in": "r²SCAN", "before_relaxation": {"source": "a calculated one from the Open Quantum Materials Database", "space_group": "P4_2/mmc", "cell": {"a": 5.295, "c": 5.242}, "sites": [["Ti", "2e", 0, 0, 0.25], ["Nb", "4k", 0.2483, 0.5, 0.5], ["Sb", "2c", 0, 0.5, 0]]}}, "values": {"formation_energy_eV_per_atom": -0.363, "energy_above_hull_meV_per_atom": 27, "cohesive_energy_eV_per_atom": 5.39, "band_gap_eV": 0.0, "states_at_fermi_level_per_eV_per_atom": 1.0, "unenhanced_sommerfeld_coefficient_mJ_per_K2_per_mol_of_atoms": 2.36, "density_g_per_cm3": 8.13, "volume_Å3_per_atom": 18.16, "magnetic_order": "none", "list_of_orders": [{"order": "spins opposed in all of the bridged Ti–Ti pairs at 5.25 Å (0.2 μB on Ti)", "energy_meV_per_magnetic_atom": -1.2}, {"order": "no moments", "energy_meV_per_magnetic_atom": 0}], "formation_energy_with_spin_orbit_eV_per_atom": -0.362, "band_gap_with_spin_orbit_eV": 0.0, "states_at_fermi_level_with_spin_orbit_per_eV_per_atom": 1.0, "dimensions_of_bonding": 3, "is_polar": false, "nearest_neighbours_Å": {"Nb–Nb": 2.58, "Ti–Ti": 2.63, "Nb–Sb": 2.93}, "neighbours": {"Ti": "2 Ti at 2.63 Å (180° apart), 4 Sb at 2.94 Å and 8 Nb at 3.21 Å", "Nb": "6 Nb (1 at 2.58, 1 at 2.67 and 4 at 3.24 Å), 4 Sb (2 at 2.93 and 2 at 2.95 Å) and 4 Ti at 3.21 Å", "Sb": "8 Nb (4 at 2.93 and 4 at 2.95 Å) and 4 Ti at 2.94 Å [icosahedron]"}, "lowest_mixture_of_other_formulas": [{"formula": "Nb3Sb", "space_group": "Pm-3n", "share_of_atoms": 0.667, "formation_energy_eV_per_atom": -0.364, "structure_is_from": "the Materials Project"}, {"formula": "Ti3Sb", "space_group": "Pm-3n", "share_of_atoms": 0.333, "formation_energy_eV_per_atom": -0.444, "structure_is_from": "the Materials Project"}], "energy_above_that_mixture_meV_per_atom": 27}, "notes_on_the_results": {"notes": ["Another structure of this formula, one from OQMD in space group Ama2, lies 13 meV per atom below the crystal. That structure has a formation energy of −0.377 eV per atom and 18.1 Å³ per atom, and is listed with 8 atoms in its primitive cell. On its own mesh of k-points, that structure's gap is zero in r²SCAN.", "No state is clearly lower than this one, of those found from nine collinear starts. The list's distances and energies, per Ti, are from rougher runs with fewer k-points, on the structure relaxed from parallel spins. With the two compared states relaxed and with the full k-points, the lowest of them lies 0.4 meV per Ti below this state, which is too little to count."]}, "run_times": {"relaxation_and_ground_state": ["The learned potential PET-MAD, first guess at the structure, which DFT may not use (8 atoms): 13 s on 4 vCPUs (Intel Xeon).", "r²SCAN single point, 15 runs: from 8 s (8 atoms, 256 k-points, light settings) to 50 s (16 atoms, 128 k-points, spin-polarised, light settings) on 4 vCPUs (Intel Xeon), summing to 6.5 min.", "r²SCAN single point, 8 runs (16 atoms, spin-polarised): from 12 s (128 k-points, light settings) to 40 s (300 k-points) on 16 vCPUs, summing to 3.5 min.", "r²SCAN relaxation, 2 runs (8 atoms, 250 k-points, spin-polarised, 7 steps): 18 to 30 s each on 16 vCPUs (Intel Xeon).", "r²SCAN single point with band energies (8 atoms, 320 k-points, bands at 157 k-points): 17 s on 4 vCPUs (Intel Xeon).", "r²SCAN single point with density of states (8 atoms, 128 k-points, 1,024-point k-mesh for the density of states): 15 s on 4 vCPUs (Intel Xeon).", "r²SCAN+SOC single point with density of states (8 atoms, 128 k-points, 1,024-point k-mesh for the density of states): 20 s on 16 vCPUs (Intel Xeon).", "Together these used 1.7 vCPU-hours."]}}